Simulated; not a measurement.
{"material": "P-3m1 Ni₂In₃(0001) on Pm-3n Nb₃Au(111)", "family": "joints between two conductors", "design": {"substrate": "Nb3Au", "film": "Ni2In3", "fit": 1}, "method": "One abrupt interface between two stoichiometric slabs in vacuum, at 0 K, with the film strained to the substrate. Indices are on the axes of each space group's standard setting. Each crystal was relaxed beforehand in r²SCAN+rVV10 in VASP. The learned potential PET-MAD ranked its faces and endings, and with D3 chose the arrangement, and but for magnetic metals and some other magnets set the film's thinning and inner displacements and each slab's far face, which DFT holds as they are. r²SCAN+rVV10 in our DFT code (PAW, 480 eV, dipole correction) relaxed up to 6 Å on each side of the interface, and the same atoms of each slab alone, for up to three pairs of endings. The values are those of the pair with the highest work of separation less the cost of its two cuts, which is the potential's less what the bare slabs gain in DFT.", "check_against_measurements": {"summary": "The works were compared with published values for 30 pairs. The 6 pairs of solid elements, whose values rest on estimated surface energies, were 0.27 J/m² off (root mean square), but the 24 of a metal on a carbide, nitride or boride, mostly measured as liquid drops and then raised by 28% (the median by which the solid metals' calculated surface energies exceed their liquids' measured surface tensions), were 1.3 J/m² too high on average, and their differences hardly beat predicting none (1.15 against 1.26 J/m²). The work functions of 41 faces, nearly all of elements, were 0.31 eV off, and 0.11 eV too low on average. Works between other compounds, and the distance, are unchecked. About a fifth of the library was added after this comparison: most of its magnets, ordered alloys and semimetals, every crystal of over 24 atoms, and those with Pr, Nd or a noble gas.", "properties": {"work of separation": {"bar": "missed, with an error in a change of 1.18 J/m², against a bar of 0.45 and 1.44 for predicting no change", "least_change_taken_as_resolved": "1.45 J/m²"}, "contact potential": {"bar": "missed, with an error in a change of 0.41 eV, against a bar of 0.30 and 0.82 for predicting no change", "least_change_taken_as_resolved": "0.45 eV"}}}, "warnings": ["Nothing tests how far the two crystals would react in time, or whether this interface could be grown. Other faces, endings or oxygen contents can give very different values."], "substrate": {"formula": "Nb3Au", "space_group": "Pm-3n", "lattice_lengths_A": [5.203, 5.203, 5.203], "face": "(111)", "cells_in_the_ending": 1, "outer_planes_before_relaxing": "Nb₃, Au at 0.8 Å, Nb₃ at 1.5 Å, Au at 2.3 Å", "on_the_relaxed_bare_face": "each element's outermost atom lies at a depth of 0.0 Å for Nb and 0.4 Å for Au", "bare_work_function_eV": 3.99}, "film": {"formula": "Ni2In3", "space_group": "P-3m1", "lattice_lengths_A": [4.377, 4.377, 5.264], "face": "(0001)", "cells_in_the_ending": 1, "outer_planes_before_relaxing": "In, Ni at 1.1 Å, In at 1.9 Å, Ni at 2.6 Å", "on_the_relaxed_bare_face": "each element's outermost atom lies at a depth of 0.0 Å for In and 1.1 Å for Ni", "note": "The lattice lengths are the unstrained crystal's, and the bare levels the strained film's.", "bare_work_function_eV": 4.26}, "fit": "3 cells of Ni₂In₃(0001) on 1 of Nb₃Au(111), with [1-100] along [10-1], in 46.9 Å² and 77 atoms; the film is strained by −2.9% and −2.9% in the plane and +2.3% along its normal", "values": {"work_of_separation_J_per_m2": 3.33, "shortest_distance_across_A": 2.84, "contact_potential_eV": 0.27}, "standard_errors": {}, "definitions": {"work_of_separation_J_per_m2": "The energy to part the interface into two relaxed slabs, with the film still strained.", "shortest_distance_across_A": "The shortest distance between an atom of the substrate and one of the film.", "contact_potential_eV": "The film's work function less the substrate's, on the bare faces that join."}, "search": ["the learned potential PET-MAD, with D3's dispersion, relaxed 32 placings of 2 pairs of endings, and has a work of separation of 3.51 J/m² for this one", "Nb₃Au ends, before relaxing and in one cell of its face, in Nb₃, Au at 0.8 Å, Nb₃ at 1.5 Å, Au at 2.3 Å", "Ni₂In₃ ends, before relaxing and in one cell of its face, in In, Ni at 1.1 Å, In at 1.9 Å, Ni at 2.6 Å"], "other_endings": ["in the same DFT with Nb₃Au ending in Au, Nb₃ at 0.8 Å, Au at 1.5 Å, Nb₃ at 2.3 Å, which ranks 0.15 J/m² behind: contact potential +0.14 eV and work of separation 3.19 J/m², with a bare work function of 4.11 eV for Nb₃Au and Ni–Au nearest across (its joined cell's furthest atom, of Ni, moved 0.84 Å)"], "bonding": "shortest distance across 2.84 Å (Ni–Nb, the film's atom first); contacts within 1.17 times their covalent radii and 0.7 Å of both atoms' shortest: Ni–Nb 6.4 per nm² at 2.84 Å, In–Nb 32.0 per nm² at 2.89–3.35 Å", "structure": {"cell_A": [[7.359, 0.0, 0.0], [-3.679, 6.373, 0.0], [0.0, 0.0, 40.32]], "symbols": "Au Nb Nb Nb Au Nb Nb Nb Au Nb Nb Nb Au Nb Nb Nb Au Nb Nb Nb Au Nb Nb Nb Au Nb Nb Nb Au Nb Nb Nb In Ni In Ni In In Ni In Ni In In Ni In Ni In In Ni In Ni In In Ni In Ni In In Ni In Ni In In Ni In Ni In In Ni In Ni In In Ni In Ni In", "substrate_atoms": 32, "positions_from_the_learned_potential_A": [[-0.01, 4.25, 6.68], [2.95, 4.79, 7.37], [1.73, 0.17, 7.36], [6.35, 1.43, 7.37], [3.68, 2.12, 7.87], [1.06, 5.84, 8.7], [-1.91, 4.37, 8.7], [0.85, 2.54, 8.7], [-3.68, 6.37, 9.63], [2.78, 0.53, 10.13], [5.5, 2.14, 10.13], [2.75, 3.7, 10.13], [-0.0, 4.25, 10.91], [0.94, 1.63, 11.71], [5.47, 0.0, 11.71], [4.62, 4.74, 11.71], [3.68, 2.12, 12.42], [-0.91, 2.64, 13.16], [1.85, 4.26, 13.16], [-0.93, 5.85, 13.16], [3.68, 6.37, 13.9], [4.59, 3.7, 14.71], [1.86, 2.12, 14.7], [4.6, 0.56, 14.71], [0.0, 4.25, 15.36], [2.74, 4.85, 16.16], [-1.88, 6.33, 16.16], [-0.85, 1.59, 16.16], [3.68, 2.13, 16.89], [0.78, 5.87, 17.62], [-1.8, 4.13, 17.61], [1.01, 2.77, 17.62], [4.9, 0.02, 33.64], [2.45, 4.27, 32.53], [-0.0, 0.02, 31.76], [4.9, 0.02, 30.89], [2.45, 4.27, 29.84], [4.9, 0.02, 28.25], [2.45, 4.27, 27.13], [-0.0, 0.02, 26.35], [4.9, 0.02, 25.58], [2.45, 4.26, 24.46], [1.17, 6.35, 22.91], [2.37, 4.24, 21.74], [-0.0, 0.01, 21.28], [1.23, 6.36, 20.34], [2.84, 4.49, 19.06], [1.23, 2.14, 33.64], [2.45, 0.02, 32.53], [3.68, 2.14, 31.76], [1.22, 2.14, 30.89], [2.45, 0.02, 29.84], [1.22, 2.14, 28.25], [2.45, 0.02, 27.13], [3.68, 2.14, 26.35], [1.22, 2.14, 25.58], [2.45, 0.02, 24.46], [1.22, 2.21, 22.91], [-1.16, 6.33, 21.74], [3.68, 2.14, 20.95], [1.2, 2.14, 20.33], [2.07, 0.23, 19.06], [-2.45, 4.27, 33.64], [-1.23, 2.14, 32.53], [-0.0, 4.27, 31.76], [-2.46, 4.27, 30.89], [-1.23, 2.14, 29.84], [-2.45, 4.26, 28.25], [-1.23, 2.14, 27.13], [-0.0, 4.26, 26.35], [-2.46, 4.27, 25.58], [-1.23, 2.14, 24.46], [-2.39, 4.23, 22.91], [-1.21, 2.22, 21.74], [-0.0, 4.26, 20.44], [-2.43, 4.28, 20.33], [6.13, 1.7, 19.06]], "relaxed_positions_A": [[-0.01, 4.25, 6.68], [2.95, 4.79, 7.37], [1.73, 0.17, 7.36], [6.35, 1.43, 7.37], [3.68, 2.12, 7.87], [1.06, 5.84, 8.7], [-1.91, 4.37, 8.7], [0.85, 2.54, 8.7], [-3.68, 6.37, 9.63], [2.78, 0.53, 10.13], [5.5, 2.14, 10.13], [2.75, 3.7, 10.13], [-0.0, 4.25, 10.91], [0.94, 1.63, 11.71], [5.47, 0.0, 11.71], [4.62, 4.74, 11.71], [3.68, 2.12, 12.42], [-0.93, 2.62, 13.18], [1.88, 4.25, 13.17], [-0.94, 5.87, 13.18], [3.68, 6.38, 13.91], [4.57, 3.73, 14.7], [1.84, 2.1, 14.7], [4.63, 0.55, 14.7], [0.0, 4.25, 15.34], [2.76, 4.84, 16.19], [-1.89, 6.34, 16.18], [-0.87, 1.57, 16.18], [3.68, 2.13, 16.88], [0.79, 5.83, 17.6], [-1.76, 4.15, 17.61], [0.97, 2.78, 17.61], [4.91, 0.01, 33.71], [2.45, 4.26, 32.6], [-0.0, 0.01, 31.84], [4.9, 0.01, 30.96], [2.45, 4.26, 29.91], [4.91, 0.01, 28.33], [2.45, 4.26, 27.2], [-0.0, 0.01, 26.43], [4.9, 0.01, 25.65], [2.45, 4.26, 24.53], [1.18, 6.34, 22.96], [2.35, 4.24, 21.79], [-0.0, 0.01, 21.27], [1.22, 6.35, 20.37], [2.83, 4.42, 19.09], [1.23, 2.14, 33.71], [2.45, 0.01, 32.6], [3.68, 2.14, 31.84], [1.22, 2.14, 30.96], [2.45, 0.01, 29.91], [1.23, 2.13, 28.33], [2.45, 0.01, 27.2], [3.68, 2.13, 26.43], [1.23, 2.13, 25.65], [2.45, 0.01, 24.53], [1.21, 2.19, 22.96], [-1.16, 6.31, 21.79], [3.68, 2.13, 21.02], [1.2, 2.15, 20.36], [2.12, 0.26, 19.09], [-2.45, 4.26, 33.71], [-1.23, 2.14, 32.6], [-0.0, 4.26, 31.84], [-2.45, 4.26, 30.96], [-1.23, 2.14, 29.91], [-2.45, 4.26, 28.33], [-1.23, 2.13, 27.2], [-0.0, 4.26, 26.43], [-2.45, 4.26, 25.65], [-1.23, 2.13, 24.53], [-2.4, 4.24, 22.96], [-1.2, 2.23, 21.79], [-0.0, 4.26, 20.46], [-2.43, 4.27, 20.36], [6.08, 1.72, 19.09]], "largest_force_eV_per_A": 0.067}, "run_times": ["structure search with the learned potential PET-MAD and D3 (77 atoms): 191 s on 16 vCPUs (AMD EPYC).", "r²SCAN+rVV10 relaxation of a slab in our DFT code, 5 runs (32 to 77 atoms): 74 to 409 s each on 16 vCPUs (AMD EPYC, Intel Xeon).", "r²SCAN+rVV10 single point of a slab in our DFT code, 5 runs (32 to 77 atoms): 43 to 330 s each on 16 vCPUs (AMD EPYC, Intel Xeon)."]}